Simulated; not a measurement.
{"formula": "SrGa2I8", "space_group": "C2/m", "property": "refractive index and optical absorption", "method": {"name": "r²SCAN with spin–orbit coupling, by independent particles, with the shift that would give HSE06's gap without the coupling, and without excitons, local fields or phonons", "program": "dft", "known_error": "In our tests it missed 15 measured gaps of compounds of Tl, Pb or Bi by 0.4 eV on average, mostly too low, and eight refractive indices were 4% too high."}, "notes": ["Each transition is smeared by 0.1 eV, which limits how well an onset is placed.", "Local fields would lower the index and the absorption most for light polarised perpendicular to its chains.", "The onsets share the error of HSE06's gap. In our tests on 31 oxides and halides of Zn, Cd, Ga, In, Ge, Sn or Sb, HSE06's gap was nearly always narrower than the measured one, by 0.55 eV on average.", "The remaining notes are on the crystal's structure and ground state.", "The gap of a halide in r²SCAN+rVV10 is typically 25 to 35% too narrow, by our tests.", "With spin–orbit coupling a gap in r²SCAN+rVV10 is usually too narrow, so it needn't be nearer the real one than the gap without."], "caution": "The crystal's structure or ground state is in some doubt; see the notes after the results.", "structure": {"cell": {"a": 14.145, "b": 9.917, "c": 7.195, "beta": 99.68}, "sites": [["Sr", "2a", 0, 0, 0], ["Ga", "4i", 0.2009, 0, 0.6623], ["I", "4i", 0.198, 0, 0.3026], ["I", "4i", 0.3761, 0, 0.8089], ["I", "8j", 0.1093, 0.2086, 0.7539]], "relaxed_in": "r²SCAN+rVV10", "starting_structure": "a calculated one from the Open Quantum Materials Database"}, "values": {"refractive_index_at_long_wavelengths": 1.96, "electronic_permittivity": 3.85, "refractive_index_at_589_nm": 2.05, "refractive_index_at_589_nm_by_polarisation": {"along b": 2.01, "along c": 2.05, "perpendicular to the bc plane": 2.07}, "birefringence_at_long_wavelengths": 0.054, "birefringence_at_589_nm": 0.061, "abbe_number": 14, "onset_of_direct_absorption_at_1_per_μm_eV": 3.13, "onset_above_band_gap_eV": 0.12, "onset_of_direct_absorption_at_10_per_μm_eV": 3.67, "direct_absorption_at_589_nm_per_μm": 0, "efficiency_of_an_ideal_solar_cell_0.5_μm_thick_by_direct_absorption_percent": 3.2}, "ground_state": {"method": "r²SCAN+rVV10", "program": "dft", "energy_above_hull_meV_per_atom": 24, "magnetic_order": "none"}, "notes_on_the_results": {"notes": ["Every transition is moved up by 0.63 eV, which without the coupling would make the least direct gap 3.31 eV, as in HSE06. The coupling narrows r²SCAN's least direct gap by 0.23 eV, to 2.44 eV, which the shift makes 3.07 eV. It narrows r²SCAN's band gap by 0.25 eV, and the same change turns the 3.26 eV in HSE06 into 3.01 eV.", "Some polarisation reaches 1 per μm at 3.10 eV, and at 3.19 eV all of them do, a spread of 0.09 eV. The first polarisation lies at 26° from c and the last at 13° from a, 87° apart.", "Up to 10 eV, the mean ε₂, smoothed by 0.1 eV, has peaks of 1.7 at 4.0 eV, 5.9 at 6.6 eV and 5.7 at 8.4 eV.", "Sunlight (AM1.5G) offers 1.8 mA/cm² above the band gap of 3.01 eV, of which a film 500 nm thick on a mirror, with no reflection at its front, absorbs 1.3 by direct transitions. With only the radiative loss of a perfect absorber with that gap, a film's efficiency would be 3.2%.", "Without the coupling, by the same functional and shift, absorption would reach 1 per μm at 3.38 eV, which is 0.12 eV above its band gap of 3.26 eV; the spread between polarisations would be 0.15 eV; the index at 589 nm would be 2.03; the Abbe number would be 16.1; a film's efficiency would be 1.8%.", "The remaining notes are on the crystal's structure and ground state.", "The crystal lies 24 meV per atom above another structure of this formula, one built by analogy with a form of SrAl₂Cl₈, in space group P2/c."]}, "run_times": {"this_property": ["r²SCAN single point, 2 runs (11 atoms): 25 s (24 k-points) and 64 s (90 k-points) on 4 vCPUs (Intel Xeon).", "r²SCAN single point with band energies, 2 runs (11 atoms, 24 k-points): 11 s (bands at 70 k-points) and 14 s (bands at 41 k-points) on 16 vCPUs.", "r²SCAN single point with band energies, 2 runs (11 atoms, 24 k-points, bands at 17 k-points): 27 to 30 s each on 4 vCPUs (Intel Xeon).", "HSE06 single point with band energies (11 atoms, 30 k-points, bands at 5 k-points): 36 s on 32 vCPUs (Intel Xeon).", "r²SCAN+SOC single point with band energies (11 atoms, 24 k-points, with a search for the band edges over many further k-points): 32 s on 16 vCPUs (Intel Xeon).", "r²SCAN+SOC single point with independent-particle optics (11 atoms, 60 k-points, 480-point k-mesh for the optics, 346 bands): 14 min on 16 vCPUs (Intel Xeon).", "r²SCAN single point with independent-particle optics (11 atoms, 60 k-points, 480-point k-mesh for the optics, 173 bands): 2.2 min on 16 vCPUs (Intel Xeon).", "r²SCAN single point with independent-particle optics (11 atoms, 32 k-points, 8-point k-mesh for the optics, 173 bands, k·p interpolation between the k-points): 3.2 min on 4 vCPUs (Intel Xeon).", "Together these used 5.2 vCPU-hours."]}}